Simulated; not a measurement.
{"formula": "Mg2Pd4Ga3", "space_group": "C2/m", "property": "optical response and colour of a metal", "method": {"name": "r²SCAN", "program": "dft", "known_error": "In our tests on 21 metals, its reflectance near 633 nm missed the measured one by 4 percentage points in the median, but by 19 to 28 in copper, TiN and AuAl₂, and in an earlier test by 38 in VN."}, "notes": ["The spectrum is that of independent particles, without local fields or spin–orbit coupling. The free electrons' damping isn't calculated, but taken as 0.1 eV. The transitions between bands are smeared by 0.1 eV, and their lifetimes, which would smooth peaks and dips, are left out.", "A reflectance is a flat surface's at normal incidence, and the colour is that of its mirror reflection in daylight. They and ε are means over polarisations. The film is free-standing and has that mean ε, and the sunlight is AM1.5G. The sphere is far smaller than the wavelength, and a value for a range is a mean over photon energy.", "The lowest plasmon is taken as the first energy at which ε₁ rises through zero with an ε₂ under 2, or under 5 if that zero is sharp. The strongest peak of energy loss can lie far higher. Over 8 eV ε₁ often grazes zero, so the plasmon can be many eV wide, and another zero could have counted. Its energy hasn't been tested against measurement."], "values": {"unscreened_plasma_energy_of_free_electrons_eV": 5.99, "least_unscreened_plasma_energy_over_polarisations_eV": 5.1, "polarisation_of_plasmon_and_onset": "in the direction in which the crystal conducts best", "lowest_plasmon_eV": 14.15, "interband_onset_eV": null, "reflectance_percent": {"450 nm": 46, "550 nm": 59, "633 nm": 69, "650 nm": 70}, "permittivity_at_633_nm": {"ε1": -10, "ε2": 10}, "interband_ε2": {"0.5 eV": 69, "0.75 eV": 41, "1 eV": 29, "1.25 eV": 20, "1.5 eV": 15, "2 eV": 9.6, "3 eV": 6.7, "5 eV": 6.9}, "plasmonic_quality_−ε1/ε2_at_633_nm": 0.96, "colour_CIELAB": {"L*": 82, "a*": 3, "b*": 14, "C*": 14}, "sunlight_absorbed_by_an_opaque_piece_percent": 31, "daylight_through_a_10_nm_film_percent": 41, "width_of_hyperbolic_range_eV": 0.0, "absorption_of_a_small_sphere_in_water_um2_per_um3": {"400 to 700 nm": 29, "700 to 1350 nm": 4.0}, "mean_interband_ε2_from_800_to_2500_nm": 32}, "structure": {"cell": {"a": 7.607, "b": 4.486, "c": 8.358, "beta": 100.18}, "sites": [["Mg", "4i", 0.3685, 0, 0.225], ["Pd", "4i", 0.0494, 0, 0.3242], ["Pd", "4i", 0.3162, 0, 0.8985], ["Ga", "2a", 0, 0, 0], ["Ga", "4i", 0.2646, 0, 0.5914]], "relaxed_in": "r²SCAN", "starting_structure": "a calculated one from the Alexandria database"}, "ground_state": {"method": "r²SCAN", "program": "dft", "energy_above_hull_meV_per_atom": 13, "magnetic_order": "none"}, "notes_on_the_results": {"notes": ["The free electrons' plasma energy is 5.99 eV (6.9 along b, 5.9 at 23° from c and 5.1 at 34° from a). The plasmon is given for light polarised in the direction in which the crystal conducts best. That polarisation's ε₁ first rises through zero at 2.94 eV, but with an ε₂ of 6.6 that is too damped to count as a plasmon. The lowest zero that is sharp, or has little loss, is the plasmon at 14.15 eV.", "Up to 8 eV, the mean ε₂ of the transitions between bands has a local peak of 8.3 at 3.7 eV. For light polarised in the direction in which the crystal conducts best, the ε₂ of the transitions between bands is already over 1 at 0.3 eV, the lowest energy that is looked at, so no onset is given. A clear window, in which it stays under 1 just above the plasmon, is looked for only where the plasmon lies under 5 eV.", "At 633 nm, by axis, ε is −13 + 8.9i at 13° from c, −10 + 8.2i along b and −7.1 + 14i at 23° from a. Depending on the polarisation, the reflectance runs from 61 to 75%, a contrast of 14 points.", "The absorption of a small sphere of it in water has no strong, clear peak between 0.5 and 5 eV, but rises to 70 μm² per μm³ by 5 eV. The sphere's plasmon needs ε₁ near −3.5 and a small ε₂.", "From 7.01 eV to 8 eV, the highest that is looked at, ε₁ is negative for one polarisation and positive for another, and that is the widest of several such stretches. But to count as hyperbolic it has to be larger in size than ε₂ in both, and no such range is 0.05 eV wide. Within that stretch it comes nearest at 7.42 eV, where ε is −0.37 + 3.6i at 37° from c and 0.39 + 3.8i at 27° from a."]}, "run_times": {"this_property": ["r²SCAN single point with independent-particle optics (9 atoms, 480 k-points, 240-point k-mesh for the optics, 130 bands, k·p interpolation between the k-points): 2.4 min on 4 vCPUs (AMD EPYC)."]}}